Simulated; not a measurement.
{"material": "amorphous Sb₂₆Ge₂₀Se₅₄", "nominal_atomic_percent": {"Ge": 20.0, "Sb": 26.0, "Se": 54.0}, "how_its_cells_were_made": "A learned potential (a NEP) cooled 6 melts of about 100 atoms (starting temperature 1200 K) at 0.7 K/ps, under 0.3 GPa, and another, PET-MAD, annealed them. VASP, in r²SCAN+rVV10 without spin, then relaxed each glass's atoms and volume at 0 K. The melts were cooled under a load, which was chosen to bring six trial glasses near their measured densities. So fast a quench leaves more disorder than a real glass has, and the composition may really crystallise or unmix.", "cell": "Number 3 of 6. One cell's values scatter about the glass's.", "atoms_in_the_cell": {"Ge": 20, "Sb": 26, "Se": 54}, "structure": {"method": "A learned potential's quench, last relaxed in r²SCAN+rVV10 by our DFT code.", "cubic_cell_side_angstrom": 14.283, "positions_angstrom": {"Ge": [[5.64, 13.63, 1.58], [1.44, 13.68, 13.42], [3.54, 0.58, 7.02], [12.32, 0.62, 13.19], [1.18, 13.87, 9.66], [10.4, 8.68, 14.25], [11.0, 2.04, 10.51], [9.3, 4.12, 8.21], [2.31, 3.89, 14.27], [1.5, 12.12, 6.53], [10.61, 10.03, 7.11], [4.9, 3.76, 7.92], [14.03, 8.51, 11.51], [7.0, 10.17, 8.91], [11.1, 10.44, 3.4], [10.39, 12.5, 1.62], [8.23, 1.09, 2.99], [4.18, 6.81, 13.2], [0.26, 11.54, 9.88], [12.76, 4.62, 3.99]], "Sb": [[8.4, 7.08, 1.14], [8.85, 2.68, 11.95], [5.25, 6.35, 9.45], [7.55, 13.65, 7.69], [13.89, 6.5, 1.06], [0.04, 8.91, 7.62], [13.1, 4.32, 7.32], [1.89, 9.87, 14.23], [12.96, 3.27, 13.3], [0.43, 10.03, 3.46], [1.37, 0.52, 4.06], [8.03, 13.09, 11.51], [5.42, 8.23, 3.75], [2.73, 6.45, 6.56], [10.26, 4.27, 13.87], [4.43, 0.8, 12.53], [11.03, 14.1, 5.53], [6.88, 9.26, 12.36], [2.4, 5.68, 9.43], [10.4, 2.29, 1.75], [1.45, 2.19, 6.59], [9.04, 6.35, 5.17], [7.06, 10.38, 5.06], [5.96, 3.92, 0.55], [10.66, 9.53, 10.79], [6.99, 9.54, 1.66]], "Se": [[8.21, 8.91, 6.91], [14.19, 4.05, 2.2], [8.92, 1.36, 5.25], [14.12, 0.62, 8.03], [2.02, 11.49, 1.93], [5.97, 11.51, 11.44], [13.66, 13.42, 0.25], [1.12, 0.97, 11.65], [14.13, 12.85, 4.82], [3.88, 4.94, 1.62], [3.48, 13.66, 9.1], [4.23, 8.83, 0.37], [12.84, 7.73, 9.47], [11.67, 14.08, 3.02], [5.66, 1.59, 6.87], [4.59, 8.38, 11.16], [1.35, 7.65, 2.6], [8.36, 4.65, 10.3], [8.09, 13.0, 2.59], [5.89, 1.53, 2.87], [1.81, 9.77, 9.45], [2.9, 3.16, 9.33], [3.78, 4.25, 5.76], [6.81, 0.51, 10.0], [12.76, 3.61, 10.76], [4.49, 3.48, 12.63], [9.62, 10.66, 13.06], [13.3, 11.33, 7.8], [11.57, 7.58, 12.39], [10.14, 0.36, 14.19], [4.87, 7.77, 7.33], [5.74, 11.88, 7.06], [6.78, 6.01, 3.67], [10.41, 1.99, 8.21], [12.52, 2.69, 5.34], [3.03, 0.6, 0.49], [6.81, 6.1, 13.43], [6.64, 0.37, 13.78], [13.94, 6.02, 5.52], [10.65, 5.31, 3.16], [11.91, 8.93, 5.24], [9.03, 9.03, 3.34], [9.62, 11.93, 5.74], [11.77, 14.11, 10.98], [13.18, 10.95, 11.71], [1.26, 6.06, 13.34], [8.29, 8.25, 10.38], [10.89, 5.77, 7.53], [2.56, 11.81, 12.49], [3.46, 13.51, 5.01], [2.08, 9.9, 5.45], [8.98, 11.85, 9.28], [7.72, 4.46, 6.49], [12.22, 9.39, 1.35]]}}, "density": {"method": "The volume that VASP's r²SCAN+rVV10 gave after the learned potential's quench.", "known_error": "It was about 4% under the measured density in 32 chalcogenide glasses and films.", "g_per_cm3": 5.06}, "thermal_conductivity": {"method": "Calculated by the harmonic theory of Allen and Feldman, in r²SCAN+rVV10 without spin, by our plane-wave PAW DFT code. That relaxed the cell's atoms again at its volume, to 0.003 eV/Å, and found its force constants by perturbation theory, at 300 eV and Γ. They were interpolated to 4×4×4 wavevectors, with the long-ranged forces of the Born charges. A mode's diffusivity sums its couplings to the others by the heat flux, and we gave that sum's delta function a Gaussian's standard deviation of 0.36 meV, which is four spacings of the lower half of the modes. The modes have Bose–Einstein statistics, and the structure is frozen at every temperature. Anharmonicity, the long free paths of sound waves, any electrons' heat and a film's interfaces are left out.", "known_error": "It usually reads low, and it failed its check on changes. For about 35 chalcogenide glasses and films at room temperature, it gave a median of about 0.75 of the measured value, and 0.6 to 1.15 for eight in ten. Most bulk selenides read about 0.7, as did Ge₂Sb₂Te₅, the best-measured film, while one laboratory's films and two Te-rich glasses mostly read high. It followed the changes among bulk Ge–Ga–Se glasses, but among like tellurides it did worse than assuming none. Other temperatures are unchecked, and many such glasses soften or crystallise below 600 K.", "at_300_k_w_per_m_k": 0.159, "along_x_y_and_z_at_300_k_w_per_m_k": [0.15, 0.144, 0.181], "by_temperature_w_per_m_k": {"100 K": 0.143, "150 K": 0.152, "200 K": 0.156, "250 K": 0.158, "300 K": 0.159, "400 K": 0.16, "500 K": 0.16, "600 K": 0.16}}, "dielectric_response": {"method": "Perturbation theory in r²SCAN+rVV10 by our DFT code, on one shifted k-point, with the ions' part from the harmonic modes at Γ. One soft mode can dominate that part in a cell.", "known_error": "These weren't checked against measurements, and defect levels in a quenched cell's gap can inflate them. In 99 chalcogenide cells the electronic constant was a median 6% above that of a method in VASP, and the static one 9%.", "electronic_dielectric_constant": 10.9, "static_dielectric_constant": 35.8, "mean_born_charges_e": {"Ge": 2.39, "Sb": 2.52, "Se": -2.1}}, "run_times": ["r²SCAN+rVV10 relaxation, perturbation theory with a field and Allen–Feldman sums in our DFT code (100 atoms): 1,103 s on 16 vCPUs (AMD EPYC)."]}